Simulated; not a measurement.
{"formula": "NaPr2RuO6", "space_group": "P2_1/c", "property": "relaxed structure and formation energy", "method": {"name": "r²SCAN", "program": "our DFT code", "known_error": "On compounds of trivalent lanthanides with 4f in the core in our tests, it missed measured volumes by 1.5% and five formation enthalpies by 0.1 eV per atom on average. Its competing phases and elements may have used one too. Put on one zero, their energies agreed within 0.13 meV per atom in nine of ten, but about one magnetic run in fifty ended in another state."}, "notes": ["A learned potential took the relaxation's first steps, and DFT finished it. No distortion of lower symmetry was looked for, except any that an order of spins or orbitals brings, so the crystal may be unstable against one.", "The hull is built from a list of measured and predicted phases of these elements, in the same method. Most of those were relaxed by a learned potential and then loosely by DFT, which in a few left the potential's cell as it was.", "A label such as O1 counts that element's sites, in the structure's order.", "The formation energy is relative to bcc Na, double hcp Pr, hcp Ru and O₂ molecules.", "Our list of phases has no other structure of this formula, so none was compared.", "Pr is calculated as trivalent, with its 4f electrons held in the core, so their moment and levels are left out. Its PAW file is pslibrary's, regenerated with an added f projector that was set by agreement with VASP.", "Holding 4f in the core leaves false steps in formation energy from one lanthanide to the next. In our tests against measurement, and relative to La₂O₃, the sesquioxides in plain r²SCAN are bound too weakly by 0.4 eV for each Pr, 0.25 for Nd and 0.1 for Sm, and too strongly by up to 0.1 for Tb to Er and 0.2 for Tm. Gd's and Lu's, with 4f in the valence, are 0.15 and 0.2 too weak on that scale. The steps are smaller in alloys. The energy above the hull mostly cancels these steps. A frozen 4f shell overstates the lanthanides' contraction. In our r²SCAN tests against measured cells, insulators' volumes were typically 2% too large with Pr or Nd and 1 to 2% too small with Dy to Tm, against 0.5% too large with Y, La or Lu.", "The calculation leaves out spin–orbit coupling, which is strong on Ru, and can change or remove the moments, and with them the order and any gap.", "r²SCAN can choose the wrong magnetic order, or give one to a crystal that really has none."], "caution": "Some of these results are doubtful; see the notes after them.", "structure": {"cell": {"a": 5.538, "b": 5.943, "c": 9.63, "beta": 124.28}, "sites": [["Na", "2a", 0, 0, 0], ["Pr", "4e", 0.2283, 0.0708, 0.7476], ["Ru", "2d", 0.5, 0, 0.5], ["O", "4e", 0.1616, 0.1744, 0.4509], ["O", "4e", 0.27, 0.7205, 0.4374], ["O", "4e", 0.3787, 0.0425, 0.2685]], "relaxed_in": "r²SCAN", "before_relaxation": {"source": "a measured one from the Crystallography Open Database", "space_group": "P2_1/c", "cell": {"a": 5.517, "b": 5.912, "c": 9.577, "beta": 124.39}, "sites": [["Na", "2a", 0, 0, 0], ["Pr", "4e", 0.2289, 0.0703, 0.7473], ["Ru", "2d", 0.5, 0, 0.5], ["O", "4e", 0.1582, 0.1727, 0.45], ["O", "4e", 0.2697, 0.7201, 0.4347], ["O", "4e", 0.3818, 0.0482, 0.2682]]}}, "values": {"formation_energy_eV_per_atom": -2.573, "energy_above_hull_meV_per_atom": 0, "band_gap_eV": 1.48, "gap_is_direct": false, "least_direct_gap_eV": 1.56, "density_g_per_cm3": 6.36, "volume_Å3_per_atom": 13.09, "magnetic_order_without_4f_moments": "antiferromagnetic", "kind_of_order_is_decided_in_this_method": true, "net_moment_without_4f_moments_μB_per_formula_unit": 0.0, "dimensions_of_bonding": 3, "is_polar": false, "nearest_neighbours_Å": {"Ru–O": 1.95, "Na–O": 2.24, "Pr–O": 2.37}, "neighbours": {"Na": "6 O (2 at 2.24, 2 at 2.29 and 2 at 2.31 Å) [NaO₆ octahedron, angles 86 to 94°]", "Pr": "8 O at 2.37 to 2.87 Å [1 more O at 3.34 Å]", "Ru": "6 O (4 at 1.95 and 2 at 1.97 Å) [RuO₆ octahedron]", "O1": "1 Ru at 1.95 Å, 1 Na at 2.29 Å and 3 Pr (1 at 2.41, 1 at 2.66 and 1 at 2.74 Å)", "O2": "1 Ru at 1.97 Å, 1 Na at 2.31 Å and 3 Pr (1 at 2.43, 1 at 2.61 and 1 at 2.87 Å)", "O3": "1 Ru at 1.95 Å, 1 Na at 2.24 Å and 2 Pr at 2.37 and 2.41 Å"}, "shortest_distances_of_other_pairs_Å": {"Na–Pr": 3.22, "Pr–Ru": 3.25, "Pr–Pr": 3.92, "Na–Ru": 3.98}, "lowest_mixture_of_other_formulas": [{"formula": "Pr3RuO7", "space_group": "Pnma", "share_of_atoms": 0.733, "formation_energy_eV_per_atom": -2.876, "structure_is_by_analogy": true}, {"formula": "Na3RuO4", "space_group": "C2/m", "share_of_atoms": 0.267, "formation_energy_eV_per_atom": -1.598, "structure_is_from": "the Materials Project"}], "energy_above_that_mixture_meV_per_atom": -38}, "measured": ["Measured at an unlisted temperature: a = 5.517 Å, b = 5.912 Å, c = 9.577 Å and β = 124.39° (Gemmill et al., Journal of Solid State Chemistry 177, 3560, 2004; COD 1534464). The relaxed volume is 1.6% larger. In the measured cell, the relaxed fractional coordinates put every atom within 0.04 Å of its measured place.", "Measured: volume 12.89 Å³/atom (diffraction)."], "notes_on_the_results": {"notes": ["The Pr₃RuO₇ in the mixture lies 2 meV per atom below a measured form, which is in space group Cmcm (COD 1522185).", "The relaxed crystal is itself among the listed phases, one from the Materials Project, and the Materials Project or the COD lists a sample in its space group.", "The band gap is indirect, from the zone-boundary point k = (0.5, 0.5, 0) to the zone-boundary point k = (0, 0, 0.5). The least direct gap lies at the zone-boundary point k = (0, 0, 0.5). Here k is in the reciprocal axes of the conventional cell.", "Without a U, the gap in r²SCAN of a compound with moments on an open d shell can be several times too narrow."]}, "run_times": {"relaxation_and_ground_state": ["The learned potential PET-OMat, first guess at the structure, which DFT may not use (20 atoms): 8 s on 4 vCPUs (Intel Xeon).", "Our DFT code, r²SCAN single point, 5 runs (20 atoms): from 10 s (36 k-points, light settings) to 19 s (36 k-points, spin-polarised) on 4 vCPUs (AMD EPYC), summing to 78 s.", "Our DFT code, r²SCAN single point, 9 runs (spin-polarised): from 7 s (20 atoms, 36 k-points, light settings) to 22 s (20 atoms, 150 k-points) on 16 vCPUs (AMD EPYC), summing to 2.2 min.", "Our DFT code, r²SCAN relaxation (20 atoms, 36 k-points, spin-polarised, 5 steps): 19 s on 16 vCPUs (Intel Xeon).", "Our DFT code, r²SCAN single point with band energies, 2 runs (20 atoms, 150 k-points, spin-polarised): 18 s (bands at 29 k-points) and 32 s (bands at 147 k-points) on 16 vCPUs (AMD EPYC).", "Together these used 60 vCPU-minutes."]}}